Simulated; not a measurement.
{"formula": "Ba2NiWO6", "space_group": "Fm-3m", "property": "relaxed structure and ground state", "method": {"name": "vdW-DF3-opt2", "program": "VASP 6.6.1", "in_general": "The crystal is relaxed with density functional theory in VASP, a plane-wave PAW code, using vdW-DF3-opt2, a nonlocal van der Waals functional, with spin. DFT starts from a learned potential's guess (PET-MAD or PET-OMat) where that lies near the starting structure, and from the starting structure too where the guess goes far. A few collinear magnetic orders are tried wherever a moment survives, and the relaxation keeps the starting symmetry unless such an order lowers it. All this is at 0 K, for perfectly ordered crystals, without zero-point energy, spin–orbit coupling or a Hubbard U. VASP gives the energies, forces and stresses, and our own optimiser moves the atoms and the cell, with the stress corrected for the finite cutoff.", "caveats": ["This functional's exchange is a GGA's, which makes a magnetic insulator's gap far too narrow, or closes it. In our test rev-vdW-DF2 gave NiCl₂ 1.0 eV, where HSE06 gave 4.2."]}, "notes": ["This functional's exchange is a GGA's, which makes a magnetic insulator's gap far too narrow, or closes it. In our test rev-vdW-DF2 gave NiCl₂ 1.0 eV, where HSE06 gave 4.2."], "values": {"volume_Å3_per_atom": 13.06, "density_g_per_cm3": 7.8, "formation_energy_eV_per_atom": -2.536, "band_gap_eV": 1.5, "least_direct_gap_eV": 1.53, "magnetic_order": "antiferromagnetic", "net_spin_moment_μB_per_formula_unit": 0.0, "largest_atomic_spin_moment_μB": 1.54}, "structure": {"cell": {"a": 8.053}, "sites": [["Ba", "8c", 0.25, 0.25, 0.25], ["Ni", "4a", 0, 0, 0], ["W", "4b", 0.5, 0.5, 0.5], ["O", "24e", 0.2595, 0, 0]], "relaxed_in": "vdW-DF3-opt2", "starting_structure": "a measured one from the Crystallography Open Database", "before_relaxation": {"space_group": "Fm-3m", "cell": {"a": 8.064}, "sites": [["Ba", "8c", 0.25, 0.25, 0.25], ["Ni", "4a", 0, 0, 0], ["W", "4b", 0.5, 0.5, 0.5], ["O", "24e", 0.253, 0, 0]]}}, "measured": ["Measured at an unlisted temperature: a = 8.064 Å (Nomura and Kawakubo, Journal of the Physical Society of Japan 17, 1771, 1962; COD 1541639). The relaxed volume is 0.4% smaller. In the measured cell, the relaxed fractional coordinates put every atom within 0.06 Å of its measured place."], "notes_on_the_results": {"notes": ["Relaxed Ba₂NiWO₆: space group Fm-3m, 10 atoms in the primitive cell, 13.06 Å³ per atom, 7.80 g/cm³", "Neighbours: Ba has 12 O at 2.85 Å [BaO₁₂ cuboctahedron]. Ni has 6 O at 2.09 Å [NiO₆ octahedron]. W has 6 O at 1.94 Å [WO₆ octahedron]. O has 1 W at 1.94 Å, 1 Ni at 2.09 Å (W–O–Ni 180°) and 4 Ba at 2.85 Å. The shortest Ba–Ni distance is 3.49 Å and Ba–W 3.49 Å.", "Formation energy: −2.536 eV per atom, from bcc Ba (space group Im-3m), ferromagnetic fcc Ni (space group Fm-3m), bcc W (space group Im-3m) and O₂ molecules.", "Magnetism: antiferromagnetic, with no net moment. Spins are opposed in half of the Ni–Ni pairs at 5.69 Å and in all at 8.05 Å. The spins form alternating (111) layers, 4.6 Å apart. The moments within atomic spheres, whose radii are about 0.4 of each atom's shortest bond and so grow with it, are Ni ±1.54, O ±0.05 μB.", "This is the lowest state found from four collinear starts. On the structure relaxed from parallel spins, rougher runs with fewer k-points give the states these energies in meV per Ni, by the share of Ni–Ni pairs that are opposed: this order (half at 5.69 Å), −54; 2/3 at 5.69 Å, −1.8; parallel, 0; no moments, +725. With the full k-points, and relaxed only where that promised a gain, this state lies 54 meV per Ni below parallel spins. Relaxing this order promised next to no gain, so its structure is the one to which the parallel start relaxed. In the list, the state at +725 is a metal.", "Band gap (vdW-DF3-opt2): 1.50 eV, indirect. The least direct gap is 1.53 eV. That is in the zone of the magnetic cell, which is twice as large as the crystal's primitive cell and folds its bands."]}, "run_times": {"this_calculation": ["VASP, vdW-DF3-opt2 single point, 4 runs (10 atoms): from 29 s (4×4×4 k-mesh, light settings) to 2.5 min (6×6×6 k-mesh, spin-polarised) on 16 vCPUs, summing to 6.7 min.", "VASP, vdW-DF3-opt2 single point, 3 runs (20 atoms, spin-polarised): from 2.0 min (32 k-points, light settings) to 9.8 min (108 k-points) on 32 vCPUs (AMD EPYC), summing to 18 min.", "The learned potential PET-OMat, finite-difference Hessian to precondition DFT's relaxation (10 atoms): 10 s on 4 vCPUs (Intel Xeon).", "VASP, vdW-DF3-opt2 relaxation (10 atoms, 4×4×4 k-mesh, spin-polarised, 3 steps): 4.9 min on 16 vCPUs (Intel Xeon).", "VASP, vdW-DF3-opt2 single point with band energies (20 atoms, 108 k-points, bands at 108 k-points, spin-polarised): 19 min on 32 vCPUs (AMD EPYC).", "Together these used 23 vCPU-hours."]}}